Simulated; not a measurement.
{"formula": "ScMg2Sb", "space_group": "P4/mmm", "property": "optical response and colour of a metal", "method": {"name": "r²SCAN", "program": "dft", "known_error": "In our tests on 21 metals, its reflectance near 633 nm missed the measured one by 4 percentage points in the median, but by 19 to 28 in copper, TiN and AuAl₂, and in an earlier test by 38 in VN."}, "notes": ["The spectrum is that of independent particles, without local fields or spin–orbit coupling. The free electrons' damping isn't calculated, but taken as 0.1 eV. The transitions between bands are smeared by 0.1 eV, and their lifetimes, which would smooth peaks and dips, are left out.", "A reflectance is a flat surface's at normal incidence, and the colour is that of its mirror reflection in daylight. They and ε are means over polarisations. The film is free-standing and has that mean ε, and the sunlight is AM1.5G. The sphere is far smaller than the wavelength, and a value for a range is a mean over photon energy. The dip is the lowest clear local minimum from 390 to 750 nm, and its place is only rough.", "These are the figures of the magnetic order that is given, and can change much with that order. The plasma energy and colour can be far off if the moments are false.", "The lowest plasmon is taken as the first energy at which ε₁ rises through zero with an ε₂ under 2, or under 5 if that zero is sharp. The strongest peak of energy loss can lie far higher. Over 8 eV ε₁ often grazes zero, so the plasmon can be many eV wide, and another zero could have counted. Its energy hasn't been tested against measurement."], "caution": "The crystal's structure or ground state is in some doubt; see the notes after the results.", "values": {"unscreened_plasma_energy_of_free_electrons_eV": 4.18, "polarisation_of_plasmon_and_onset": "across c", "lowest_plasmon_eV": 13.89, "interband_onset_eV": null, "reflectance_percent": {"450 nm": 45, "550 nm": 47, "633 nm": 42, "650 nm": 42}, "permittivity_at_633_nm": {"ε1": 5.6, "ε2": 13}, "dip_in_reflectance": {"wavelength_nm": 650, "reflectance_percent": 42}, "interband_ε2": {"0.5 eV": 85, "0.75 eV": 29, "1 eV": 20, "1.25 eV": 15, "1.5 eV": 11, "2 eV": 13, "3 eV": 15, "5 eV": 9.1}, "colour_CIELAB": {"L*": 73, "a*": -1, "b*": 1, "C*": 1}, "sunlight_absorbed_by_an_opaque_piece_percent": 44, "daylight_through_a_10_nm_film_percent": 30, "width_of_hyperbolic_range_eV": null, "absorption_of_a_small_sphere_in_water_um2_per_um3": {"400 to 700 nm": 16, "700 to 1350 nm": 8.4}, "mean_interband_ε2_from_800_to_2500_nm": 26}, "structure": {"cell": {"a": 4.371, "c": 4.538}, "sites": [["Sc", "1a", 0, 0, 0], ["Mg", "2e", 0, 0.5, 0.5], ["Sb", "1c", 0.5, 0.5, 0]], "relaxed_in": "r²SCAN", "starting_structure": "a calculated one from the Alexandria database"}, "ground_state": {"method": "r²SCAN", "program": "dft", "energy_above_hull_meV_per_atom": 148, "magnetic_order": "antiferromagnetic", "kind_of_order_is_decided_in_this_method": false}, "notes_on_the_results": {"notes": ["The free electrons' plasma energy is 4.18 eV (4.3 across c and 3.9 along c). The plasmon is given for light polarised across c, where the crystal conducts best. That polarisation's ε₁ first rises through zero at 1.89 eV, but with an ε₂ of 9.5 that is too damped to count as a plasmon. The lowest zero that is sharp, or has little loss, is the plasmon at 13.89 eV.", "Up to 8 eV, the mean ε₂ of the transitions between bands has a local peak of 16 at 2.2 eV. For light polarised across c, the ε₂ of the transitions between bands is already over 1 at 0.3 eV, the lowest energy that is looked at, so no onset is given. A clear window, in which it stays under 1 just above the plasmon, is looked for only where the plasmon lies under 5 eV.", "At 633 nm, depending on the polarisation, it reflects 40% across c and 47% along c, a contrast of 7 points.", "Between 0.5 and 5 eV, a small sphere of it in water absorbs with its most prominent peak at 1.78 eV, where its cross-section for each volume is 16 μm² per μm³ and ε is −2.8 + 8.9i for the polarisation that absorbs most. By 5 eV that cross-section has risen further, to 55. The sphere's plasmon needs ε₁ near −3.5 and a small ε₂.", "From 3.27 eV to 4.06 eV, ε₁ is negative for one polarisation and positive for another, and that is the widest of several such stretches. But to count as hyperbolic it has to be larger in size than ε₂ in both, and no such range is 0.05 eV wide. Within that stretch it comes nearest at 3.46 eV, where ε is 1.6 + 12i across c and −3.0 + 20i along c.", "The order of its spins splits polarisations that the structure makes alike, so its contrast between polarisations and any hyperbolic range may owe something to that order, and aren't given as values.", "The remaining notes are on the crystal's structure and ground state.", "The magnetic order is undecided, since the lowest states are too close to rank with confidence. Only some starts reach its moments, and DFT often gives such a metal moments that the real one lacks, so this one's may not be real."]}, "run_times": {"this_property": ["r²SCAN single point with independent-particle optics (8 atoms, 1,458 k-points, 107 bands, k·p interpolation between the k-points, spin-polarised): 93 s on 16 vCPUs (AMD EPYC)."]}}